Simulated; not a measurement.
{"formula": "CoCO3", "space_group": "Cmcm", "property": "effective masses", "method": {"name": "r²SCAN+U without spin–orbit coupling or phonons, as the bare bands' conductivity masses, averaged over each edge's carriers at 300 K", "program": "The DFT code and BoltzTraP2 26.3.1"}, "notes": ["A carrier's mass is the harmonic mean over directions.", "The distance to the next band is the least at one k-point, among the states within 0.1 eV of the edge.", "The moments are held in their order, which a real crystal may have lost at 300 K. Another order, even of nearly the same energy, can halve or double a heavy mass.", "These masses can depend strongly on the U, and with the same U two codes differed by a quarter in one of our tests. Real carriers in such a crystal may hop as small polarons, which are left out.", "Coordinates of k are in the reciprocal axes of the conventional cell.", "The remaining notes are on the crystal's structure and ground state.", "In our tests on oxides, the gap in r²SCAN with a U missed measured ones by 0.5 eV on average, and was about as often too wide as too narrow.", "r²SCAN+U can choose the wrong magnetic order, or give one to a crystal that really has none."], "caution": "Some of these results are doubtful; see the notes after them.", "structure": {"cell": {"a": 3.233, "b": 8.158, "c": 7.419}, "sites": [["Co", "4a", 0, 0, 0], ["C", "4c", 0, 0.2849, 0.25], ["O", "4c", 0, 0.1285, 0.25], ["O", "8f", 0, 0.3631, 0.099]], "relaxed_in": "r²SCAN+U (U = 2.3 eV on Co)", "starting_structure": "a calculated one from the Alexandria database"}, "values": {"electron_mass_mₑ": 15, "electron_masses_by_direction_mₑ": {"along b": 9.0, "along a": 19, "along c": 34}, "electron_density_of_states_mass_mₑ": 18, "effective_density_of_conduction_states_at_300_K_per_cm3": 1.9e+21, "conduction_bottom_at": "near k = (0.4, 1, 0)", "distance_to_the_next_conduction_band_of_its_spin_eV": 0.43, "hole_mass_mₑ": 8.3, "hole_masses_by_direction_mₑ": {"along c": 6.3, "along a": 6.4, "along b": 20}, "hole_density_of_states_mass_mₑ": 15, "effective_density_of_valence_states_at_300_K_per_cm3": 1.5e+21, "valence_top_at": "zone-boundary point k = (0.5, 0.5, 0)", "distance_to_the_next_valence_band_of_its_spin_eV": 0.13}, "ground_state": {"method": "r²SCAN+U", "program": "dft", "energy_above_hull_meV_per_atom": 41, "magnetic_order": "antiferromagnetic"}, "notes_on_the_results": {"notes": ["The remaining notes are on the crystal's structure and ground state.", "The crystal lies 41 meV per atom above another structure of this formula, a measured one (COD 9007713) in space group R-3c."], "on_the_method": {"known_error": "We have no test on magnets or on bands as narrow as its electrons' and holes', whose masses depend strongly on the functional and the U, and whose real carriers often hop as small polarons."}}, "run_times": {"this_property": ["r²SCAN+U single point with band energies, 6 runs (10 atoms, 432 k-points, spin-polarised): from 8 s (bands at 190 k-points) to 36 s (bands at 320 k-points) on 16 vCPUs, summing to 2.0 min.", "BoltzTraP2, band interpolation and Boltzmann transport (10 atoms, 10 bands, 620 irreducible k-points): 17 s on 4 vCPUs (AMD EPYC).", "Together these used 33 vCPU-minutes."]}}